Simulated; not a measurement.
{"formula": "CoSI", "space_group": "C2/m", "property": "band gap", "method": {"name": "HSE06, without phonons or spin–orbit coupling, but for the values that name the coupling", "program": "dft", "known_error": "In our tests on eight compounds of Cr, Fe, Co or Ni without moments, HSE06's gap was always wider than the measured one, by 0.5 to 2.3 eV, about as much as it lay above plain r²SCAN's."}, "notes": ["If this gap lies between the filled and the empty d levels of Co, HSE06 may overstate it, since in pyrite it sets such levels over 1 eV farther apart than GW does (Zhang and Jiang, 2021, Front. Chem. 9, 747972).", "HSE06's band edges were sought on its k-mesh, at points where the ground state's bands lie at or near their edges, and where its own levels pointed to a narrower gap. So a place that symmetry doesn't fix is usually taken from those bands, and is only rough.", "The change that spin–orbit coupling makes to the gap is from HSE06 made self-consistent with it.", "Coordinates of k are in the reciprocal axes of the conventional cell."], "structure": {"cell": {"a": 14.681, "b": 3.495, "c": 6.153, "beta": 124.1}, "sites": [["Co", "4i", 0.251, 0, 0.2759], ["S", "4i", 0.1592, 0, 0.4582], ["I", "4i", 0.3774, 0, 0.0892]], "relaxed_in": "r²SCAN+rVV10", "starting_structure": "a guess, made by putting other elements into a structure that a learned potential had relaxed, and scaling its cell"}, "values": {"band_gap_eV": 1.41, "gap_type": "indirect", "valence_top_at": "Γ", "conduction_bottom_at": "zone-boundary point k = (1, 0, −0.5)", "least_direct_gap_eV": 1.69, "least_direct_gap_at": "near k = (0.97, 0.08, −0.5)", "band_gap_with_spin_orbit_eV": 1.13, "least_direct_gap_with_spin_orbit_eV": 1.64}, "ground_state": {"method": "r²SCAN+rVV10", "program": "dft", "energy_above_hull_meV_per_atom": 113, "band_gap_eV": 0.55, "band_gap_with_spin_orbit_eV": 0.45, "magnetic_order": "none"}, "run_times": {"this_property": ["HSE06 single point with band energies, 2 runs (6 atoms): 11 s (36 k-points, bands at 2 k-points) and 24 s (135 k-points, bands at 7 k-points) on 16 vCPUs (Intel Xeon).", "HSE06+SOC single point with band energies (6 atoms, 36 k-points, bands at 2 k-points): 51 s on 16 vCPUs (Intel Xeon).", "Together these used 23 vCPU-minutes."]}}